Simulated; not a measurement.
{"formula": "Rh4AuZn5", "space_group": "P4/mmm", "property": "electric field gradients and quadrupole couplings", "method": {"name": "r²SCAN", "program": "dft", "known_error": "These runs use's own PAW data, which differ from the ground state's."}, "notes": ["The gradients are for atoms at rest. Vzz is the tensor's principal value of largest size. A coupling is the size of eQVzz/h, for the isotope's tabulated quadrupole moment Q (Stone, IAEA, INDC(NDS)-0833, 2021). A site's number counts its element's sites in the structure's order.", "Spin–orbit coupling is left out, which can move the gradients at and beside Au. In our tests it moved some heavy elements' by next to nothing, and Bi's in Bi₂Se₃ by over half."], "caution": "Some of these results are doubtful; see the notes after them.", "values": {"sites": {"Rh1": {"Vzz_1e21_V_per_m2": 1.94, "asymmetry": 0.0}, "Rh2": {"Vzz_1e21_V_per_m2": -0.61, "asymmetry": 0.0}, "Au": {"Vzz_1e21_V_per_m2": -14.5, "asymmetry": 0.0, "Vzz_axis": "along c (towards a neighbouring Rh)", "isotope": "197Au", "quadrupole_coupling_size_MHz": 192, "highest_NQR_line_MHz": 96.2}, "Zn1": {"Vzz_1e21_V_per_m2": null}, "Zn2": {"Vzz_1e21_V_per_m2": 1.88, "asymmetry": 0.0, "isotope": "67Zn", "quadrupole_coupling_size_MHz": 5.53, "highest_NQR_line_MHz": 1.66}, "Zn3": {"Vzz_1e21_V_per_m2": null}}}, "structure": {"cell": {"a": 3.041, "c": 14.833}, "sites": [["Rh", "2g", 0, 0, 0.2043], ["Rh", "2g", 0, 0, 0.4019], ["Au", "1a", 0, 0, 0], ["Zn", "1d", 0.5, 0.5, 0.5], ["Zn", "2h", 0.5, 0.5, 0.1124], ["Zn", "2h", 0.5, 0.5, 0.3047]], "relaxed_in": "r²SCAN", "starting_structure": "a calculated one from the Alexandria database"}, "ground_state": {"method": "r²SCAN", "program": "dft", "energy_above_hull_meV_per_atom": 21, "magnetic_order": "none"}, "notes_on_the_results": {"notes": ["In 10²¹ V/m², Vzz comes out as +0.09 (asymmetry 0.00) at Zn1 and −0.05 (asymmetry 0.00) at Zn3. That isn't given as a value, since it changes much with the k-points.", "By Löwdin's projections in the DFT code, Au's d orbitals hold 9.78 electrons, and dxy + dx²−y² − (dxz + dyz)/2 − dz² is +0.02, with z along the axis of Vzz. These counts move charge from anions to cations, so they compare only between sites with like neighbours, and to about 0.03 electron. A positive imbalance makes Vzz more positive, but uneven p orbitals, which aren't counted, often outweigh it.", "The gradient at Au is less sure than the known error says. Those of linear gold(I) were 11 to 38% too small, and those of square-planar gold(III) up to 1.9 mm/s off, most of all where the measured one is near zero.", "At Rh1, Rh2 and Zn2, a coarser mesh of k-points may change the gradient by up to a quarter, or by 0.04 × 10²¹ V/m² where it is small."]}, "run_times": {"this_property": ["r²SCAN single point with electric field gradients (10 atoms, 2,888 k-points): 28 s on 4 vCPUs (AMD EPYC).", "r²SCAN single point with electric field gradients on a coarser k-mesh as a check (10 atoms, 1,350 k-points): 52 s on 4 vCPUs (Intel Xeon).", "r²SCAN single point (10 atoms, 676 k-points): 32 s on 4 vCPUs (AMD EPYC).", "Together these used 7.5 vCPU-minutes."]}}